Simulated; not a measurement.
{"formula": "YAgPd6O8", "space_group": "Pm-3", "property": "Bader charges", "method": {"name": "r²SCAN, with Bader's analysis of the density", "program": "our DFT code", "known_error": "In our tests on over 100 crystals, our DFT code's and VASP's mean charges of an element differed by 0.01 e in the median, and by about 0.3 e at most, in perchlorates, where our DFT code's match a calculation with all the electrons."}, "notes": ["A Bader charge is not an oxidation state: in a salt it's usually smaller, and in an alloy it also counts how the atoms share the space.", "Our own script averages the atoms' charges, and gives any maximum of the density on a bond between two like atoms of a non-metal or metalloid to those atoms.", "Electrons between the atoms, as in an electride, count as an atom's unless the density has a maximum there.", "The remaining notes are on the crystal's structure and ground state.", "r²SCAN puts Cu's and Ag's filled d levels too high, so such a compound's gap is typically 0.8 to 1.5 eV too narrow, and can close."], "values": {"mean_charges_e": {"Ag": 0.7, "Y": 2.22, "Pd": 0.85, "O": -1.0}, "mean_basin_volumes_Å3": {"Ag": 15.7, "Y": 11.5, "Pd": 14.4, "O": 9.9}}, "structure": {"cell": {"a": 5.776}, "sites": [["Ag", "1a", 0, 0, 0], ["Y", "1b", 0.5, 0.5, 0.5], ["Pd", "6f", 0.2494, 0, 0.5], ["O", "8i", 0.2615, 0.2615, 0.2615]], "relaxed_in": "r²SCAN", "starting_structure": "a calculated one, made by putting other elements into a structure from the Materials Project or the Crystallography Open Database and relaxing it with the learned potential PET-OMat"}, "ground_state": {"method": "r²SCAN", "program": "our DFT code", "energy_above_hull_meV_per_atom": 18, "magnetic_order": "none"}, "run_times": {"this_property": ["Our DFT code, r²SCAN single point with Bader charges (16 atoms, 432 k-points): 23 s on 4 vCPUs (AMD EPYC)."]}}